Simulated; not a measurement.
{"formula": "V3WIr6", "space_group": "P2_1/m", "property": "Bader charges", "method": {"name": "r²SCAN, with Bader's analysis of the density", "program": "our DFT code", "known_error": "In our tests on over 100 crystals, our DFT code's and VASP's mean charges of an element differed by 0.01 e in the median, and by about 0.3 e at most, in perchlorates, where our DFT code's match a calculation with all the electrons."}, "notes": ["Sites are numbered by element in the order of the structure's list, and are given only where an element's atoms differ by 0.05 e or more.", "A Bader charge is not an oxidation state: in a salt it's usually smaller, and in an alloy it also counts how the atoms share the space.", "Our own script averages the atoms' charges, and gives any maximum of the density on a bond between two like atoms of a non-metal or metalloid to those atoms.", "Electrons between the atoms, as in an electride, count as an atom's unless the density has a maximum there.", "The values leave out spin–orbit coupling.", "The remaining notes are on the crystal's structure and ground state.", "r²SCAN can give a metal moments that are too large, or that the real one lacks, and can choose the wrong order."], "values": {"mean_charges_e": {"V": 1.27, "W": 0.85, "Ir": -0.77}, "charges_of_unlike_sites_e": {"V1": 1.21, "V2": 1.33, "V3": 1.26, "Ir1": -0.92, "Ir2": -0.93, "Ir3": -0.79, "Ir4": -0.42, "Ir5": -0.64, "Ir6": -0.94}, "mean_basin_volumes_Å3": {"V": 8.9, "W": 13.0, "Ir": 16.7}}, "structure": {"cell": {"a": 7.227, "b": 4.361, "c": 9.427, "beta": 109.29}, "sites": [["V", "2e", 0.0877, 0.25, 0.2298], ["V", "2e", 0.3031, 0.25, 0.0328], ["V", "2e", 0.695, 0.25, 0.6339], ["W", "2e", 0.8983, 0.25, 0.4325], ["Ir", "2e", 0.0952, 0.25, 0.7345], ["Ir", "2e", 0.2986, 0.25, 0.5281], ["Ir", "2e", 0.4904, 0.25, 0.3271], ["Ir", "2e", 0.4976, 0.25, 0.8315], ["Ir", "2e", 0.6953, 0.25, 0.1286], ["Ir", "2e", 0.8911, 0.25, 0.9294]], "relaxed_in": "r²SCAN", "starting_structure": "a calculated one from the Alexandria database"}, "ground_state": {"method": "r²SCAN", "program": "our DFT code", "energy_above_hull_meV_per_atom": 43, "magnetic_order": "antiferromagnetic"}, "run_times": {"this_property": ["Our DFT code, r²SCAN single point with Bader charges (40 atoms, 160 k-points, spin-polarised): 7.0 min on 16 vCPUs (Intel Xeon)."]}}